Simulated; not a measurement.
{"formula": "Al4CO4", "space_group": "Cmc2_1", "property": "Pockels effect", "method": {"name": "r²SCAN perturbation theory for χ⁽²⁾, the Raman tensors, the Born charges and the vibrations at Γ, in a clamped cell at 0 K and at low optical frequency", "program": "The DFT code for χ⁽²⁾, the Raman tensors and the refractive indices, 0.2.0 for the vibrations, the Born charges and the clamped permittivity, and 0.2.0 for the crystal's structure, with our own scripts for combining those by Veithen, Gonze and Ghosez's formula", "known_error": "In our tests on ten bulk crystals with gaps over 1.5 eV in r²SCAN, a main entry was typically 16% from the measured one and 0.6 to 1.3 times it, but three or four times off against films of AlN and GaN, and other entries were rougher."}, "notes": ["r is in Voigt's notation, with x, y and z along a, b and c. Symmetry gives the entries that aren't listed, and all change sign in the inverted crystal.", "Each largest value is over all polarisations of the light and directions of the field. The field's sense, which isn't given, is the one that makes r positive, and its parts' signs follow that.", "A field E changes the refractive index n by −n³rE/2.", "The remaining notes are on the crystal's structure and ground state.", "The gap in r²SCAN is typically 20 to 30% too narrow, by our tests."], "values": {"largest_r_pm_per_V": 0.4, "largest_n3r_pm_per_V": 2.29, "largest_n3r_over_the_permittivity_along_the_field_pm_per_V": 0.36, "of_the_largest_r": {"light_polarised": "along b", "field": "along c", "electrons_part_pm_per_V": 0.03, "ions_part_pm_per_V": 0.37, "clamped_permittivity_along_the_field": 6.29, "vibrations_that_give_most": [{"frequency_cm-1": 184, "part_pm_per_V": 0.41, "kinetic_energy": "53% on Al and 40% on O"}, {"frequency_cm-1": 339, "part_pm_per_V": 0.17, "kinetic_energy": "50% on O and 46% on Al"}, {"frequency_cm-1": 815, "part_pm_per_V": -0.15, "kinetic_energy": "77% on C and 16% on Al"}]}, "of_the_largest_n3r": {"light_polarised": "along c", "field": "along c", "refractive_index": 1.793, "r_pm_per_V": 0.4, "electrons_part_pm_per_V": 0.49, "ions_part_pm_per_V": -0.1, "vibrations_that_give_most": [{"frequency_cm-1": 661, "part_pm_per_V": 0.36, "kinetic_energy": "76% on O and 23% on Al"}, {"frequency_cm-1": 184, "part_pm_per_V": -0.23, "kinetic_energy": "53% on Al and 40% on O"}]}, "r_pm_per_V": {"r23": -0.4, "r33": 0.4, "r51": 0.19, "r13": -0.17, "r42": 0.02}, "electrons_parts_pm_per_V": {"r23": -0.03, "r33": 0.49, "r51": 0.29, "r13": 0.29, "r42": -0.03}, "ions_parts_pm_per_V": {"r23": -0.37, "r33": -0.1, "r51": -0.09, "r13": -0.46, "r42": 0.04}, "refractive_indices_for_light_polarised": {"along a": 1.786, "along b": 1.761, "along c": 1.793}}, "measured": ["Measured on Al4O4C (orthorhombic): refractive index 2.01 (at 589 nm, greatest principal value).", "Measured on Al4O4C (orthorhombic): refractive index 1.985 (at 589 nm, least principal value)."], "structure": {"cell": {"a": 5.737, "b": 8.538, "c": 9.095}, "sites": [["Al", "4a", 0, 0.0619, 0], ["Al", "4a", 0, 0.3986, 0.0804], ["Al", "8b", 0.2288, 0.3359, 0.7904], ["C", "4a", 0, 0.1952, 0.1747], ["O", "4a", 0, 0.1952, 0.8448], ["O", "4a", 0, 0.4419, 0.7008], ["O", "8b", 0.2449, 0.0652, 0.4661]], "relaxed_in": "r²SCAN", "starting_structure": "a measured one from the Crystallography Open Database"}, "ground_state": {"method": "r²SCAN", "program": "dft", "energy_above_hull_meV_per_atom": 0, "magnetic_order": "none"}, "notes_on_the_results": {"notes": ["The electrons' response keeps r²SCAN's own gap, which is about 4.4 eV on its k-mesh, though a mesh can miss the band edges. The cell is clamped, as above its acoustic resonances, so the part that a piezoelectric strain adds is left out.", "The ratio of n³r to the clamped permittivity along the field is largest for about the same light and field as n³r.", "The structure was relaxed with older ones. The vibrations and the Born charges have the older ones too."]}, "run_times": {"this_property": ["r²SCAN DFPT Γ-point phonons, permittivity and Born charges with their ground state (18 atoms, 48 k-points, 192-point k-mesh for the field's response in a reduced basis): 3.9 min on 16 vCPUs (Intel Xeon).", "r²SCAN DFPT Raman tensors and χ⁽²⁾ with their ground state (18 atoms, 18 k-points, further k-points of its own for the field's response): 43 s on 16 vCPUs (Intel Xeon).", "Together these used 74 vCPU-minutes."]}}